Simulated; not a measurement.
{"formula": "Y4In2CN", "space_group": "P-3m1", "property": "optical response and colour of a metal", "method": {"name": "r²SCAN", "program": "dft", "known_error": "In our tests on 21 metals, its reflectance near 633 nm missed the measured one by 4 percentage points in the median, but by 19 to 28 in copper, TiN and AuAl₂, and in an earlier test by 38 in VN."}, "notes": ["The spectrum is that of independent particles, without local fields or spin–orbit coupling. The free electrons' damping isn't calculated, but taken as 0.1 eV. The transitions between bands are smeared by 0.1 eV, and their lifetimes, which would smooth peaks and dips, are left out.", "A reflectance is a flat surface's at normal incidence, and the colour is that of its mirror reflection in daylight. They and ε are means over polarisations. The film is free-standing and has that mean ε, and the sunlight is AM1.5G. The sphere is far smaller than the wavelength, and a value for a range is a mean over photon energy. The dip is the lowest clear local minimum from 390 to 750 nm, and its place is only rough.", "The lowest plasmon is taken as the first energy at which ε₁ rises through zero with an ε₂ under 2, or under 5 if that zero is sharp. The strongest peak of energy loss can lie far higher. Over 8 eV ε₁ often grazes zero, so the plasmon can be many eV wide, and another zero could have counted. Its energy hasn't been tested against measurement."], "values": {"unscreened_plasma_energy_of_free_electrons_eV": 3.65, "least_unscreened_plasma_energy_over_polarisations_eV": 0.65, "polarisation_of_plasmon_and_onset": "across c", "lowest_plasmon_eV": 12.53, "interband_onset_eV": null, "reflectance_percent": {"450 nm": 42, "550 nm": 45, "633 nm": 50, "650 nm": 51}, "permittivity_at_633_nm": {"ε1": 1.7, "ε2": 10}, "dip_in_reflectance": {"wavelength_nm": 400, "reflectance_percent": 28}, "interband_ε2": {"0.5 eV": 43, "0.75 eV": 19, "1 eV": 20, "1.25 eV": 16, "1.5 eV": 13, "2 eV": 10, "3 eV": 5.5, "5 eV": 7.7}, "colour_CIELAB": {"L*": 73, "a*": 2, "b*": 6, "C*": 7}, "sunlight_absorbed_by_an_opaque_piece_percent": 49, "daylight_through_a_10_nm_film_percent": 38, "width_of_hyperbolic_range_eV": 0.02, "absorption_of_a_small_sphere_in_water_um2_per_um3": {"400 to 700 nm": 26, "700 to 1350 nm": 6.9}, "mean_interband_ε2_from_800_to_2500_nm": 20}, "structure": {"cell": {"a": 3.577, "c": 15.949}, "sites": [["Y", "2d", "1/3", "2/3", 0.0851], ["Y", "2d", "1/3", "2/3", 0.4165], ["In", "2d", "1/3", "2/3", 0.7465], ["C", "1a", 0, 0, 0], ["N", "1b", 0, 0, 0.5]], "relaxed_in": "r²SCAN", "starting_structure": "a calculated one from the Open Quantum Materials Database"}, "ground_state": {"method": "r²SCAN", "program": "dft", "energy_above_hull_meV_per_atom": 109, "magnetic_order": "none"}, "notes_on_the_results": {"notes": ["The free electrons' plasma energy is 3.65 eV (4.4 across c and 0.7 along c). The plasmon is given for light polarised across c, where the crystal conducts best. That polarisation's ε₁ first rises through zero at 2.94 eV, but with an ε₂ of 5.1 that is too damped to count as a plasmon. The lowest zero that is sharp, or has little loss, is the plasmon at 12.53 eV.", "Up to 8 eV, the mean ε₂ of the transitions between bands has local peaks of 45 at 0.5 eV and 7.9 at 3.9 eV. For light polarised across c, the ε₂ of the transitions between bands is already over 1 at 0.3 eV, the lowest energy that is looked at, so no onset is given. A clear window, in which it stays under 1 just above the plasmon, is looked for only where the plasmon lies under 5 eV.", "At 633 nm, by axis, ε is −4.7 + 9.4i across c and 14 + 12i along c. Depending on the polarisation, it reflects 54% across c and 42% along c, a contrast of 12 points.", "Between 0.5 and 5 eV, a small sphere of it in water absorbs with its most prominent peak at 2.86 eV, where its cross-section for each volume is 40 μm² per μm³ and ε is −0.80 + 5.6i for the polarisation that absorbs most. By 5 eV that cross-section has risen further, to 53. The sphere's plasmon needs ε₁ near −3.5 and a small ε₂.", "From 0.3 eV, the lowest energy that is looked at, to 2.65 eV, ε₁ is negative for one polarisation and positive for another, and that is the widest of several such stretches. But to count as hyperbolic it has to be larger in size than ε₂ in both, and no such range is 0.05 eV wide. Within that stretch it comes nearest at 0.30 eV, where ε is −140 + 87i across c and 32 + 30i along c."]}, "run_times": {"this_property": ["r²SCAN single point with independent-particle optics (8 atoms, 432 k-points, 113 bands, k·p interpolation between the k-points): 56 s on 4 vCPUs (AMD EPYC)."]}}